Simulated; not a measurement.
{"formula": "W3MoSe4S4", "space_group": "P-6m2", "property": "relaxed structure and formation energy", "method": {"name": "r²SCAN+rVV10", "program": "our DFT code", "known_error": "On layered crystals in our tests, it missed measured formation enthalpies by 0.08 eV per atom and volumes by 1.9% on average. Its competing phases and elements may have used any of our builds. Put on one zero, their energies agreed within 0.13 meV per atom in nine of ten, but about one magnetic run in fifty ended in another state."}, "notes": ["The values with spin–orbit coupling rest on a further run, with no atom moved. All the others leave it out. In our tests on six compounds, our DFT code and VASP differed by 0.01 eV per atom on average in the coupling's effect on the formation energy.", "The hull is built from a list of measured and predicted phases of these elements, in the same method. Most of those were relaxed by a learned potential and then loosely by DFT, which in a few left the potential's cell as it was.", "In our tests the cohesive energies of 22 transition metals missed by 0.4 eV per atom on average, and a compound carries its elements' errors in proportion.", "A label such as W1 counts that element's sites, in the structure's order.", "The formation energy is relative to bcc W, bcc Mo, trigonal Se and orthorhombic S₈.", "With spin–orbit coupling a gap in r²SCAN+rVV10 is usually too narrow, so it needn't be nearer the real one than the gap without."], "caution": "Some of these results are doubtful; see the notes after them.", "values": {"formation_energy_eV_per_atom": -0.787, "energy_above_hull_meV_per_atom": 14, "cohesive_energy_eV_per_atom": 5.31, "band_gap_eV": 0.87, "gap_is_direct": false, "least_direct_gap_eV": 0.99, "density_g_per_cm3": 7.81, "volume_Å3_per_atom": 19.33, "magnetic_order": "none", "formation_energy_with_spin_orbit_eV_per_atom": -0.768, "band_gap_with_spin_orbit_eV": 0.74, "least_direct_gap_with_spin_orbit_eV": 0.74, "dimensions_of_bonding": 2, "is_polar": false, "nearest_neighbours_Å": {"W–S": 2.42, "Mo–Se": 2.51, "W–Se": 2.52}, "neighbours": {"W1": "6 Se at 2.52 Å and 6 W at 3.23 Å [WSe₆ trigonal prism]", "W2": "6 S at 2.42 Å and 6 W at 3.23 Å [WS₆ trigonal prism]", "Mo": "6 Se at 2.51 Å and 6 Mo at 3.23 Å [MoSe₆ trigonal prism]", "Se1": "3 W at 2.52 Å", "Se2": "3 Mo at 2.51 Å", "S1 and S2": "3 W at 2.42 Å"}, "lowest_mixture_of_other_formulas": [{"formula": "WS2", "space_group": "P6_3/mmc", "share_of_atoms": 0.5, "formation_energy_eV_per_atom": -0.916, "structure_is_from": "the Materials Project"}, {"formula": "WMoSe4", "space_group": "P-6m2", "share_of_atoms": 0.5, "formation_energy_eV_per_atom": -0.685, "structure_is_from": "the Materials Project"}], "energy_above_that_mixture_meV_per_atom": 14}, "structure": {"cell": {"a": 3.232, "c": 25.639}, "sites": [["W", "1a", 0, 0, 0], ["W", "2h", "1/3", "2/3", 0.2501], ["Mo", "1b", 0, 0, 0.5], ["Se", "2h", "1/3", "2/3", 0.0659], ["Se", "2h", "1/3", "2/3", 0.4344], ["S", "2g", 0, 0, 0.19], ["S", "2g", 0, 0, 0.3103]], "relaxed_in": "r²SCAN+rVV10", "before_relaxation": {"source": "a calculated one from the Alexandria database", "space_group": "P3m1", "cell": {"a": 3.253, "c": 28.753}, "sites": [["W", "1a", 0, 0, 0], ["W", "1a", 0, 0, 0.4961], ["W", "1b", "1/3", "2/3", 0.2483], ["Mo", "1b", "1/3", "2/3", 0.7452], ["Se", "1a", 0, 0, 0.1889], ["Se", "1a", 0, 0, 0.3077], ["Se", "1a", 0, 0, 0.6861], ["Se", "1a", 0, 0, 0.8043], ["S", "1b", "1/3", "2/3", 0.0539], ["S", "1b", "1/3", "2/3", 0.4421], ["S", "1b", "1/3", "2/3", 0.55], ["S", "1b", "1/3", "2/3", 0.9461]]}}, "notes_on_the_results": {"notes": ["DFT reaches this structure both by itself and after a learned potential has taken the relaxation's first steps. No distortion of lower symmetry was looked for, except any that an order of spins or orbitals brings, so the crystal may be unstable against one.", "The crystal's relaxation began in space group P3m1 with 12 atoms in the primitive cell, and ended within 0.03 Å of the higher symmetry of space group P-6m2.", "Through its 6 Se, W1 shares edges with 6 W. Through its 6 S, W2 shares edges with 6 W. Through its 6 Se, Mo shares edges with 6 Mo.", "The strongest bonds, judged by their lengths, form layers, and the shortest contact between those is Se–S at 3.69 Å.", "Another structure of this formula, one from the Materials Project in space group P3m1, is level with the crystal, and has nearly the same volume.", "No moments survive from a start with parallel spins.", "The band gap is indirect, from Γ to K. The least direct gap lies at K.", "At its size, the gap in r²SCAN+rVV10 is typically 20 to 40% too narrow, by our tests, and can be under half the real one."]}, "run_times": {"relaxation_and_ground_state": ["The learned potential PET-MAD, first guess at the structure, which DFT may not use (12 atoms): 10 s on 4 vCPUs (Intel Xeon).", "Our DFT code, r²SCAN+rVV10 single point, 3 runs (12 atoms): from 13 s (64 k-points) to 19 s (49 k-points, spin-polarised) on 4 vCPUs (AMD EPYC), summing to 49 s.", "Our DFT code, r²SCAN+rVV10 relaxation, 3 runs (12 atoms): from 13 s (49 k-points, 4 steps) to 33 s (49 k-points, 7 steps) on 4 vCPUs (AMD EPYC), summing to 72 s.", "Our DFT code, r²SCAN+rVV10 relaxation (12 atoms, 225 k-points, 2 steps): 11 s on 16 vCPUs (AMD EPYC).", "Our DFT code, r²SCAN+rVV10 single point with band energies (12 atoms, 200 k-points, bands at 91 k-points): 14 s on 16 vCPUs (AMD EPYC).", "Our DFT code, r²SCAN+rVV10 single point with band energies (12 atoms, 200 k-points, bands at 12 k-points): 22 s on 4 vCPUs (AMD EPYC).", "Our DFT code, r²SCAN+rVV10+SOC single point with band energies, 2 runs (12 atoms, 64 k-points): 15 s (with a search for the band edges over many further k-points) and 16 s (bands at 9 k-points) on 16 vCPUs (AMD EPYC).", "Together these used 25 vCPU-minutes."]}}